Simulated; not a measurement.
{"formula": "Zn2OS", "space_group": "I-42d", "property": "point defect", "of": {"defect": "S on Zn's site"}, "method": {"name": "r²SCAN supercell at one k-point, searched from several starting structures in PBEsol, relaxed in VASP, given its energies by single points in our DFT code, corrected for its size, and set against HSE06's band edges", "program": "VASP 6.6.1 for the supercells' structures, with our DFT code for their energies, our DFT code for the band edges and the permittivity, and pydefect 0.10.1 for the correction", "known_error": "This sort of defect wasn't checked systematically, but donors' levels deeper than 0.1 eV were 0.4 eV from measured ones on average, and anion vacancies' 0.6 eV; formation energies were 0.5 eV off for Schottky and Frenkel pairs, nearly all in halides, and a like calculation of neutral oxygen vacancies was 0.8 eV off. All those tests but the oxygen vacancies' had VASP's energies for the supercells, and not our DFT code's. The cells weren't relaxed again in our DFT code, which would usually change the energies only slightly. A capture's relaxation and emission peak are more sensitive to that."}, "notes": ["Charges from +4 to 0 were calculated, in a supercell of 64 atoms whose images lie 9.9 Å apart. There, at one mean-value k-point, away from Γ, VASP relaxed 18 defect structures with PBEsol, and then, with r²SCAN, the best at each charge that the defect held. A relaxation stops, often at its first step in the second functional, once it is predicted to gain under 4 meV more in the first or 8 meV in the second, and that gain is counted. One that runs out of steps may have up to 50 meV left. The size correction (after Kumagai and Oba) uses a static permittivity of 9.4 to 9.7 by axis.", "The remaining notes are on the crystal's structure and ground state.", "The gap of an oxide of Zn, Cd, In or tetravalent Sn in r²SCAN is often half the real one."], "caution": "Some of these results are doubtful; see the notes after them.", "structure": {"cell": {"a": 4.958, "c": 9.901}, "sites": [["Zn", "8d", 0.1943, 0.25, 0.125], ["O", "4a", 0, 0, 0], ["S", "4b", 0, 0, 0.5]], "relaxed_in": "r²SCAN", "starting_structure": "a calculated one from the Open Quantum Materials Database"}, "values": {"host_band_gap_eV": 2.56, "stable_charges": [2, 0], "further_charges_may_be_stable": true, "transition_levels": [{"charges": "+2/0", "above_valence_band_eV": 1.05, "below_conduction_band_eV": 1.51}], "formation_energy_with_fermi_level_at_valence_band_top_eV": {"+2": 1.14, "+1": 2.25, "0": 3.24}, "formation_energy_with_fermi_level_in_mid_gap_eV": 3.24, "growth_for_these_energies": {"favours_the_defect": "most", "chemical_potentials_from_elements_at_0_K_eV": {"S": -0.55, "Zn": -1.42}, "in_equilibrium_with": ["the phases into which the crystal would decompose, in its place", "solid ZnO from the Materials Project", "solid ZnS from the Materials Project", "solid ZnSO₄ from the Materials Project"]}, "opposite_growth": {"chemical_potentials_from_elements_at_0_K_eV": {"S": -1.96, "Zn": 0.0}, "in_equilibrium_with": ["the phases into which the crystal would decompose, in its place", "elemental Zn", "solid ZnS from the Materials Project"], "adds_to_formation_energy_eV": 2.83}, "capture_of_a_carrier": {"charge_before": 2, "captures": "electron", "zero_phonon_line_eV": 1.45, "relaxation_energy_eV": null, "mean_phonon_energy_meV": null, "huang_rhys_factor": null, "classical_barrier_to_nonradiative_capture_eV": null, "emission_peak_if_radiative_eV": null, "emission_width_at_300_K_eV": null}}, "ground_state": {"method": "r²SCAN", "program": "our DFT code", "energy_above_hull_meV_per_atom": 65, "magnetic_order": "none"}, "notes_on_the_results": {"notes": ["Aligned by the mean electrostatic potential, HSE06's valence-band top lies 0.57 eV below r²SCAN's, and its conduction-band bottom 0.26 eV above r²SCAN's, whose gap is 1.73 eV with the supercell's settings. Unless it is said below, a deep level stays put while those edges move, so its depth changes by that edge's shift.", "The formation energies and levels are from single points in our DFT code with r²SCAN, at the same k-point, on the structures that VASP relaxed: the perfect cell's and the defect's at charges of +2, +1 and 0. The elements' energies are our DFT code's too, as the chemical potentials are. The structures, the spins, the orbitals that decide which states count and the relaxation that follows a capture are VASP's. So are r²SCAN's own gap and band edges above.", "The level (+2/0) takes more than one electron at once, but there the charge +1 lies 0.06 eV higher, so near that a negative U isn't shown.", "At a charge of +2, it has 1 O at 1.54 Å and 2 S at 2.14 Å, where Zn had 2 O at 2.00 Å and 2 S at 2.32 Å (of which 1 O is now 2.63 Å away), and lies 0.3 Å off the site. At a charge of 0, it has 2 S at 2.09 Å and 1 O at 2.51 Å, where Zn had 2 O at 2.00 Å and 2 S at 2.32 Å (of which 1 O is now 3.03 Å away), and lies 0.7 Å off the site.", "These energies put the crystal 65 meV per atom above its competing phases of other formulas, so it is taken as level with them, which narrows the chemical potentials' range or fixes them.", "At a charge of +2 the defect can capture an electron from the conduction-band bottom, which frees 1.45 eV. The energy that the atoms then give to phonons is uncertain, since before they move the captured carrier may lie partly in a band, so it isn't given, and nor is what follows from it. Any error in HSE06's gap passes into these energies. This capture is at the level (+2/+1), 1.11 eV above the valence-band top and 1.45 eV below the conduction-band bottom. That isn't among the levels above, since the state at a charge of +1 misses being stable by 0.06 eV where it comes nearest. In that state, with one unpaired electron and 73% of the atoms' spin on one S and two O, it has 2 S at 2.04 Å, where Zn had 2 O at 2.00 Å and 2 S at 2.32 Å (of which 2 O are now 2.56 to 2.60 Å away), and lies 0.4 Å off the site.", "No run was made at a negative charge, since the search stops where PBEsol shows no level of the defect's own for more electrons, so such a state isn't ruled out.", "O₂ is taken as no richer than at 1000 K and 1 bar, and all else is at 0 K. No growth is in equilibrium with so unstable a crystal. Its own atoms' chemical potentials are on average 0.07 eV higher than those that are used, and one element's may be many times that, which would shift the formation energies, but not the levels.", "Only the nearest neighbours are listed, so longer bonds may be left out. HSE06 often makes so wide a gap too narrow, by a few tenths of an eV or, in the widest, by over 2 eV, so levels may lie further from one edge or both than is given, and one just inside the true gap may be missed. The edges' error also passes into the formation energies of charged states, and of those with a shallow or localised carrier."]}, "run_times": {"this_property": ["Our DFT code, r²SCAN single point, 5 runs: from 6 s (8 atoms, 75 k-points) to 39 s (64 atoms, 1 k-point, spin-polarised, charged cell) on 4 vCPUs (Intel Xeon), summing to 1.8 min.", "Our DFT code, HSE06 single point with band energies (8 atoms, 75 k-points, bands at 1 k-point): 17 s on 16 vCPUs (AMD EPYC).", "Our DFT code, r²SCAN single point with band energies (8 atoms, 147 k-points, bands at 4 k-points): 8 s on 4 vCPUs (AMD EPYC).", "Our DFT code, r²SCAN DFPT Γ-point phonons, permittivity and Born charges with their ground state (8 atoms, 128 k-points, 432-point k-mesh for the density and further k-points of its own for the field's response): 28 s on 16 vCPUs (AMD EPYC).", "pydefect, finite-size charge corrections, 17 runs: 2 to 3 s each on 4 vCPUs, summing to 38 s.", "Its runs, timed or not, include those on the perfect crystal, and any on an element, but not those behind its hull of competing phases."]}}